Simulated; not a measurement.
{"formula": "La3YAl8", "space_group": "P3m1", "property": "surface energy and work function", "of": {"face": "(1 0 -1 0)", "terminations": ["LaYAl, with 2 Al at 0.81 Å beneath it as cut", "La2Al, with 2 Al at 0.82 Å beneath it as cut"]}, "method": {"name": "r²SCAN on a slab", "program": "dft", "known_error": "In our r²SCAN tests, work functions were 0.2 eV too low on average and up to 0.7 (37 faces of 16 crystals), and five elements' mean surface energies within 21% of measurement; compounds' are untested."}, "notes": ["The surface stress is rough: in our test on one face of a metal, it went from 0.8 to 1.9 N/m with the mesh and the thickness.", "The cut breaks 22.5 La–Al (3.29 to 3.46 Å), 7.5 Al–Al (2.78 to 2.79 Å), 7.5 Y–Al (3.29 to 3.35 Å), 3.7 La–La (3.52 Å) and 3.7 La–Y (3.54 Å) bonds per nm², for the two new faces together.", "The slab's two sides differ, so its energy and stress are their means, and any pair of numbers is in the order of the terminations.", "The slab is bare and stoichiometric. A learned potential (PET-OMat) chose its cut and starting positions, from which r²SCAN relaxed it, with its middle held. A reconstruction may have been missed, and no other thickness was tried."], "structure": {"cell": {"a": 5.692, "c": 9.388}, "sites": [["La", "1a", 0, 0, 0], ["La", "1a", 0, 0, 0.3583], ["La", "1b", "1/3", "2/3", 0.4937], ["Y", "1b", "1/3", "2/3", 0.8612], ["Al", "1c", "2/3", "1/3", 0.4328], ["Al", "1c", "2/3", "1/3", 0.9282], ["Al", "3d", 0.4962, 0.5038, 0.1748], ["Al", "3d", 0.8368, 0.1632, 0.6844]], "relaxed_in": "r²SCAN", "starting_structure": "a calculated one from the Alexandria database", "slab": {"atoms": 36, "thickness_A": 14.8, "surface_cell": {"a": 5.69, "b": 9.39, "gamma": 90.0}}}, "values": {"mean_surface_energy_J_per_m2": 1.13, "work_function_eV": [3.01, 2.78], "mean_tensile_surface_stress_averaged_over_directions_N_per_m": 2.1, "outer_atoms_move_out_from_slab_middle_A": [{"Al": -0.02, "La": 0.15, "Y": -0.12}, {"La": 0.1, "Al": -0.03}]}, "ground_state": {"method": "r²SCAN", "program": "dft", "energy_above_hull_meV_per_atom": 31, "magnetic_order": "none"}, "run_times": {"this_property": ["The learned potential PET-OMat, first guess at the structure, which DFT may not use (12 atoms): 8 s on 4 vCPUs (Intel Xeon).", "The learned potential PET-OMat, screening and relaxations of candidate slabs, 3 runs (at most 112 atoms): from 69 s (1 face) to 4.3 min (12 faces) on 16 vCPUs (AMD EPYC), summing to 7.2 min.", "r²SCAN relaxation in a fixed cell, 5 runs (cell with vacuum): from 18 s (24 atoms, 49 k-points, 6 steps) to 5.0 min (72 atoms, 16 k-points, 5 steps) on 16 vCPUs, summing to 10 min.", "r²SCAN single point, 10 runs: from 12 s (24 atoms, 100 k-points, cell with vacuum) to 88 s (72 atoms, 25 k-points, cell with vacuum) on 16 vCPUs, summing to 7.2 min.", "Together these used 6.6 vCPU-hours.", "These runs were for 5 cuts of its faces together."]}}